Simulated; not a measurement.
{"formula": "ZnSnN2", "space_group": "I-42d", "property": "second-order optical susceptibility", "method": {"name": "r²SCAN perturbation theory to third order, for the electrons at low frequency with the ions held", "program": "The DFT code, with our own scripts for the figures over directions", "known_error": "The error of these figures isn't known, since our tests against measurement counted no such run."}, "notes": ["The response has local fields but no excitons, and keeps r²SCAN's own gap, which is about 0.4 eV on its k-mesh, though a mesh can miss the band edges.", "A direction in square brackets is a lattice vector's.", "The values leave out spin–orbit coupling."], "caution": "Some of these results are doubtful; see the notes after them.", "values": {"powder_d_pm_per_V": null, "largest_d_with_pump_and_harmonic_polarised_alike_pm_per_V": null}, "structure": {"cell": {"a": 4.745, "c": 9.575}, "sites": [["Zn", "4a", 0, 0, 0], ["Sn", "4b", 0, 0, 0.5], ["N", "8d", 0.2468, 0.25, 0.125]], "relaxed_in": "r²SCAN", "starting_structure": "a calculated one from the Open Quantum Materials Database"}, "ground_state": {"method": "r²SCAN", "program": "dft", "energy_above_hull_meV_per_atom": 8, "magnetic_order": "none"}, "notes_on_the_results": {"notes": ["This run failed a check, so its figures are only in these notes, as calculated, and aren't given as values. In r²SCAN the least direct gap is only 0.39 eV, which is too small for us to rely on a response of third order.", "d = χ⁽²⁾/2 in pm/V, with x, y and z along a, b and c: d₁₄ = −17.9, and symmetry gives the rest.", "Kurtz and Perry's root mean square over orientations, as for a powder, is 15.2 pm/V. With the pump and its harmonic polarised alike, d reaches 20.7 pm/V, along [221].", "The electrons' refractive index at low frequency is 2.874 for light polarised across c and 2.873 along it. Miller's ratio, the powder's d over the cube of the mean susceptibility of 7.26, is 0.040 pm/V. The run bounds its own numerical error at 0.03 pm/V in an entry of d.", "The remaining notes are on the crystal's structure and ground state.", "The crystal lies 8 meV per atom above another structure of this formula, one from the Materials Project in space group Pna2_1.", "In r²SCAN, a gap as narrow as this crystal's is often half the real one, or less."]}, "run_times": {"this_property": ["r²SCAN DFPT Raman tensors and χ⁽²⁾ with their ground state (8 atoms, 5×5×5 k-mesh, 9×9×9 k-mesh for the density and further k-points of its own for the field's response): 2.3 min on 16 vCPUs (AMD EPYC)."]}}